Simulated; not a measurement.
{"property": "migration barrier, by several methods", "host": "HfO2", "host_structure": "monoclinic", "defect": "interstitial Al", "charge": 3, "unpaired_electrons": 0, "definition": "The highest point of the lowest path that was found on which the guest can travel without end in at least one direction, counted from the defect's lowest form (a form is a relaxed local minimum), at a fixed charge and spin. As for diffusion in equilibrium, the path needn't pass through that form, though a guest that starts there has to get out of it first. The guest may take a host atom's site while that atom stays beside it (within 3.3 Å for the lowest form, unless the path has a lower one, and about 4.7 Å on the way, or 0.3 Å more in the larger cell). It leaves out the energy to form the defect, and any trapping at others. That path is r²SCAN's, for travel within the (1 0 0) plane. A rough first look in r²SCAN tried the charges +3 and +1. This one was taken as the lowest of those over part of the gap. It needn't be the stable one at a given Fermi level.", "in_every_method": "The structures are r²SCAN's, in fixed supercells on the host's r²SCAN lattice, and the other methods' values are at those. A method shares the doubts of those that it builds on. There is no zero-point, thermal or spin–orbit term, and the two functionals have no added dispersion term. The values are for supercells with no spin polarisation, and a state with opposite moments on two parts of the defect can be lower. A charged cell has a uniform background, and no correction, which would nearly cancel in a barrier.", "check_against_measurements": "The only measured barriers of interstitials in oxides were of H, Li and He in TiO₂, SnO₂ and In₂O₃. The methods agreed far better with each other than with those. The search can miss a lower form or path, which no later method would mend, and a measured barrier can include trapping or be along a harder direction.", "methods": [{"method": "r²SCAN", "program": "dft", "how": "Plane-wave PAW DFT, on the host's r²SCAN lattice, with the supercell fixed and all atoms free. Forms were relaxed from many starts and joined by climbing-image elastic bands, in r²SCAN at 420 eV, in 96 sites with one mean-value k-point. The search then went on from its low forms and hops in 240 sites with the Γ point. In all it took 129 relaxations and 107 bands in r²SCAN. r²SCAN's barrier is from single points on the deciding structures, at 520 eV with one mean-value k-point. Those runs were made earlier, and aren't among the times below.", "known_error": "It missed 5 measured barriers in oxides by 0.42 eV on average (at worst 1.16 too low).", "barrier_eV": 2.44}, {"method": "HSE06", "program": "dft", "how": "r²SCAN's value, plus the change from r²SCAN to HSE06 in self-consistent single points, in 96 sites at 520 eV with one mean-value k-point.", "known_error": "It missed 5 measured barriers in oxides by 0.44 eV on average (at worst 1.17 too low).", "barrier_eV": 2.49}, {"method": "RPA+ on r²SCAN's orbitals", "program": "dft", "how": "r²SCAN's value, plus the change from r²SCAN to exact exchange with random-phase correlation and a local short-range correction, evaluated once on r²SCAN's orbitals. That is for the whole cell of 96 sites at 500 eV, without the cores' correlation, at the one k-point (½, ½, 0).", "known_error": "It missed 5 measured barriers in oxides by 0.47 eV on average (at worst 1.16 too low). Another k-point moved its change by up to 0.24 eV in a test with a small gap, and by 0.03 or less in four others.", "barrier_eV": 2.57, "each_run_with_its_scf": ["37.1 minutes on 60 vCPUs, with 39 GiB", "67.5 minutes on 60 vCPUs, with 39 GiB"]}, {"method": "RPA+ on HSE06's orbitals", "program": "dft", "how": "HSE06's value, plus the change from HSE06 to exact exchange with random-phase correlation and a local short-range correction, evaluated once on HSE06's orbitals. That is for the whole cell of 96 sites at 500 eV, without the cores' correlation, at the one k-point (½, ½, 0).", "known_error": "It missed 5 measured barriers in oxides by 0.47 eV on average (at worst 1.16 too low). Other k-points moved its change by up to 0.05 eV in five hops in Si and Ge.", "barrier_eV": 2.58, "each_run_with_its_scf": ["73.4 minutes on 60 vCPUs, with 62 GiB", "93.2 minutes on 60 vCPUs, with 62 GiB"]}, {"method": "CCSD(T) embedded in RPA+", "program": "dft", "how": "The value in RPA+ on HSE06's orbitals, plus the change when coupled cluster with singles, doubles and perturbative triples replaces it for 48 electrons on and around 1 Al and 6 O, in the same cell and at the same k-point. It keeps about 8 to 11 virtual natural orbitals for each occupied one, with an MP2 correction for more. The rest of the crystal stays in RPA+.", "known_error": "It missed 5 measured barriers in oxides by 0.46 eV on average (at worst 1.13 too low). A larger region or more virtual orbitals moved it by up to 0.03 eV in five simple closed-shell hops.", "barrier_eV": 2.61, "each_run_with_its_scf_and_rpa": ["187.4 minutes on 60 vCPUs, with 62 GiB", "165.9 minutes on 60 vCPUs, with 62 GiB"]}], "warnings_in_those_runs": {"correlation_precision": "With these settings, the correlated method runs partly below double precision."}, "structures": {"about": "r²SCAN's places in the smaller cell, in Å, of the atoms near the change, at the minimum and then at the saddle, where like atoms are paired by nearness. The saddle needn't lie beside the minimum, so the arrows needn't show a single hop, and an atom's periodic image may be nearer to the guest than the place that is shown. A star marks CCSD(T)'s region.", "unit_cell_ang": [[5.114, 0.0, 0.0], [0.0, 5.182, 0.0], [-0.871, 0.0, 5.223]], "supercell_ang": [[-1.741, 0.0, 10.446], [9.357, 0.0, 5.223], [-0.871, 10.363, 5.223]], "atoms": ["Al* 0.00 0.00 0.00 → -0.24 -0.99 0.32", "O* 0.38 -0.57 1.72 → 0.42 -0.51 1.79", "O* 0.82 -1.41 -0.72 → 0.82 -1.59 -0.86", "O* -1.70 -0.80 0.13 → -1.93 -0.89 0.20", "O* 0.22 0.91 -1.55 → 0.15 0.88 -1.53", "O* -0.19 1.69 0.80 → -0.26 1.98 0.95", "O* -0.16 -3.22 0.87 → -0.24 -2.90 0.88", "Hf -0.93 -2.66 -1.05 → -1.02 -2.83 -1.27", "Hf -1.67 0.53 1.87 → -1.58 0.68 1.83", "Hf 1.61 -2.23 1.19 → 1.79 -2.32 1.23", "Hf 2.24 -0.01 -1.60 → 2.06 0.04 -1.51", "O 2.60 1.43 -0.06 → 2.61 1.45 -0.03", "O -2.60 1.53 0.06 → -2.58 1.51 0.04", "Hf -1.01 2.66 -1.00 → -0.95 2.58 -0.99", "O -1.57 -1.15 -2.42 → -1.60 -1.20 -2.43"]}, "run_times": ["r²SCAN single point, in the DFT code, 2 runs (97 atoms): 18 to 19 s each on 16 vCPUs (AMD EPYC).", "HSE06 single point, in the DFT code, 2 runs (97 atoms): 83 to 92 s each on 16 vCPUs (AMD EPYC).", "RPA+ single point on r²SCAN's orbitals, in the DFT code, 2 runs (97 atoms): 2,227 to 4,054 s each on 60 vCPUs (AMD EPYC, Intel Xeon).", "RPA+ single point on HSE06's orbitals, in the DFT code, 2 runs (97 atoms): 4,407 to 5,595 s each on 60 vCPUs (Intel Xeon).", "CCSD(T) within RPA+ single point on HSE06's orbitals, in the DFT code, 2 runs (97 atoms): 9,953 to 11,249 s each on 60 vCPUs (Intel Xeon)."]}